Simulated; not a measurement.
{"formula": "MgZnSn2As4", "space_group": "I-4", "property": "point defect", "of": {"defect": "Fe on Sn's site", "site": ["Sn", "2b", 0, 0, 0.5]}, "method": {"name": "r²SCAN+rVV10 supercell at one k-point, searched from several starting structures in PBEsol, corrected for its size, and set against HSE06's band edges", "program": "VASP 6.6.1, with our DFT code for the band edges and the permittivity, and pydefect 0.10.1 for the correction", "known_error": "Twenty-nine levels of Ti to Cu, nearly all in tetrahedral semiconductors, were 0.2 eV from measured ones on average, but both in gaps of over 3.5 eV were 0.8 too high; formation energies were 0.5 eV off for Schottky and Frenkel pairs, nearly all in halides, and a like calculation of neutral oxygen vacancies was 0.8 eV off."}, "notes": ["Charges from +2 to −4 were calculated, in a supercell of 48 atoms whose images lie 11.1 Å apart. There, at one mean-value k-point, away from Γ, VASP relaxed 34 defect structures with PBEsol, and then, with r²SCAN+rVV10, the best at each charge that the defect held. A relaxation stops, often at its first step in the second functional, once it is predicted to gain under 4 meV more in the first or 8 meV in the second, and that gain is counted. One that runs out of steps may have up to 50 meV left. The size correction (after Kumagai and Oba) uses a static permittivity of 13.6 to 14.1 by axis. Of two sites it is on the one that is lowest at a charge of −2, by 0.00 eV in PBEsol. Its other charges were started only there, and on another site its levels may differ.", "Where Fe has a partly filled d or f shell, its levels are less sure, since r²SCAN misplaces such a shell.", "Only the nearest neighbours are listed, so longer bonds may be left out."], "caution": "Some of these results are doubtful; see the notes after them.", "structure": {"cell": {"a": 5.942, "c": 11.848}, "sites": [["Mg", "2a", 0, 0, 0], ["Zn", "2c", 0, 0.5, 0.25], ["Sn", "2b", 0, 0, 0.5], ["Sn", "2d", 0, 0.5, 0.75], ["As", "8g", 0.2376, 0.2593, 0.1288]], "relaxed_in": "r²SCAN+rVV10", "starting_structure": "a calculated one from the Open Quantum Materials Database"}, "values": {"host_band_gap_eV": 0.97, "stable_charges": [0, -1], "transition_levels": [{"charges": "0/-1", "above_valence_band_eV": 0.24, "below_conduction_band_eV": 0.73}], "formation_energy_with_fermi_level_at_valence_band_top_eV": {"0": 1.75, "-1": 2.0, "-2": 3.17}, "formation_energy_with_fermi_level_in_mid_gap_eV": 1.51, "growth_for_these_energies": {"favours_the_defect": "most", "chemical_potentials_from_elements_at_0_K_eV": {"Fe": -0.05, "Sn": 0.0}, "in_equilibrium_with": ["the phases into which the crystal would decompose, in its place", "elemental Sn", "solid ZnSnAs₂ from the Materials Project", "solid FeAs₂ from the Materials Project", "solid Mg₃As₂ from the Materials Project"]}, "unpaired_electrons": {"0": 4, "-1": 5}}, "ground_state": {"method": "r²SCAN+rVV10", "program": "our DFT code", "energy_above_hull_meV_per_atom": 8, "magnetic_order": "none"}, "notes_on_the_results": {"notes": ["Aligned by the mean electrostatic potential, HSE06's valence-band top lies 0.18 eV below r²SCAN+rVV10's, and its conduction-band bottom 0.17 eV above r²SCAN+rVV10's, whose gap is 0.62 eV with the supercell's settings. These values leave out spin–orbit coupling, which narrows the ground state's gap by 0.08 eV. Unless it is said below, a deep level stays put while those edges move, so its depth changes by that edge's shift.", "At a charge of 0 the hole has a wide orbital made of the band's own states, so that hole's energy is counted from the valence-band top, and moves with it from r²SCAN to HSE06.", "At a charge of −1, with five unpaired electrons and 84% of the atoms' spin on one Fe, it has 4 As at 2.42 Å, where Sn had 4 As at 2.61 Å. At a charge of 0, with four unpaired electrons and 90% of the atoms' spin on one Fe, it has 4 As at 2.39 Å, where Sn had 4 As at 2.61 Å.", "These energies put the crystal 8 meV per atom above its competing phases of other formulas, which is within the functional's error, so it is taken as level with them, which narrows the chemical potentials' range or fixes them.", "The following capture's numbers are only for information, and aren't settled, since a carrier has a wide orbital, which so small a cell confines. At a charge of 0 the defect can capture an electron from the conduction-band bottom, which frees 0.73 eV. The atoms then move, by 1.5 amu^½ Å in mass-weighted distance, and give 0.11 eV to phonons, so the emission peaks at 0.62 eV. Of that relaxation, 0.03 eV is the correction for the cell's size, mostly for the ions' polarisation beyond it. The motion and its forces are only those within the cell. By the forces that set off that motion, the phonons' mean energy is 25 meV, and so the Huang–Rhys factor is 4.4. That makes the band 0.12 eV wide at half its height in the cold, and 0.18 eV at 300 K. The two states' parabolas cross 0.87 eV up, which is the classical barrier to capture without light. Any error in HSE06's gap passes into these energies.", "These numbers aren't settled, and are only for information. With the Fermi level at the valence-band top, the formation energy came out at 1.93 eV at a charge of +1.", "With the Fermi level at the valence-band top, the formation energy is 2.23 eV at a charge of +2, 5.15 eV at −3 and 7.61 eV at −4. By these runs those charges are never stable, and in a larger cell the defect may not keep them.", "The remaining notes are on the crystal's structure and ground state.", "At its size, the gap in r²SCAN+rVV10 is typically 20 to 40% too narrow, by our tests, and can be under half the real one."]}, "run_times": {"this_property": ["Our DFT code, r²SCAN single point, 2 runs (8 atoms): 8 s (4×4×4 k-mesh) and 13 s (200 k-points) on 4 vCPUs.", "Our DFT code, r²SCAN single point with band energies, 3 runs (8 atoms): from 9 s (5×5×5 k-mesh, bands at 4 k-points) to 29 s (128 k-points, bands at 97 k-points) on 4 vCPUs (AMD EPYC), summing to 49 s.", "Our DFT code, HSE06 single point with band energies (8 atoms, 75 k-points, bands at 1 k-point): 51 s on 16 vCPUs (AMD EPYC).", "Our DFT code, r²SCAN DFPT Γ-point phonons, permittivity and Born charges with their ground state (8 atoms, 200 k-points, further k-points of its own for the field's response): 2.3 min on 16 vCPUs (AMD EPYC).", "pydefect, finite-size charge corrections, 40 runs: 2 to 3 s each on 4 vCPUs, summing to 86 s.", "Its runs, timed or not, include those on the perfect crystal, and any on an element, but not those behind its hull of competing phases."]}}